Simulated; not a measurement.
{"formula": "Cu6Sn5", "space_group": "C2/c", "property": "relaxed structure and ground state", "method": {"name": "AM05", "program": "VASP 6.6.1", "in_general": "The crystal is relaxed with density functional theory in VASP, a plane-wave PAW code, using AM05, a GGA functional, with spin. DFT starts from a learned potential's guess (PET-MAD or PET-OMat) where that lies near the starting structure, and from the starting structure too where the guess goes far. A few collinear magnetic orders are tried wherever a moment survives, and the relaxation keeps the starting symmetry unless such an order lowers it. All this is at 0 K, for perfectly ordered crystals, without zero-point energy, spin–orbit coupling, a Hubbard U or long-range dispersion forces. VASP gives the energies, forces and stresses, and our own optimiser moves the atoms and the cell, with the stress corrected for the finite cutoff."}, "values": {"volume_Å3_per_atom": 17.35, "density_g_per_cm3": 8.48, "formation_energy_eV_per_atom": -0.051, "band_gap_eV": 0.0, "magnetic_order": "none"}, "structure": {"cell": {"a": 10.957, "b": 7.24, "c": 9.731, "beta": 98.52}, "sites": [["Cu", "4a", 0, 0, 0], ["Cu", "4e", 0, 0.1596, 0.25], ["Cu", "8f", 0.1015, 0.4719, 0.2038], ["Cu", "8f", 0.1932, 0.0045, 0.8898], ["Sn", "4e", 0, 0.7986, 0.25], ["Sn", "8f", 0.1086, 0.3371, 0.4713], ["Sn", "8f", 0.2136, 0.155, 0.1424]], "relaxed_in": "AM05", "starting_structure": "a measured one from the Crystallography Open Database", "before_relaxation": {"space_group": "C2/c", "cell": {"a": 11.036, "b": 7.288, "c": 9.841, "beta": 98.81}, "sites": [["Cu", "4a", 0, 0, 0], ["Cu", "4e", 0, 0.1667, 0.25], ["Cu", "8f", 0.1, 0.4862, 0.2], ["Cu", "8f", 0.1959, 0.0069, 0.8917], ["Sn", "4e", 0, 0.8057, 0.25], ["Sn", "8f", 0.1083, 0.3472, 0.4666], ["Sn", "8f", 0.2116, 0.1667, 0.1442]]}}, "measured": ["Measured at an unlisted temperature: a = 11.036 Å, b = 7.288 Å, c = 9.841 Å and β = 98.81° (Larsson et al., Acta Crystallographica B, 1994; COD 2101211). The relaxed volume is 2.4% smaller. In the measured cell, the relaxed fractional coordinates put every atom within 0.12 Å of its measured place."], "notes_on_the_results": {"notes": ["Relaxed Cu₆Sn₅: space group C2/c, 22 atoms in the primitive cell, 17.35 Å³ per atom, 8.48 g/cm³", "Neighbours: Cu1 has 4 Cu (2 at 2.51 and 2 at 2.69 Å) and 6 Sn (2 at 2.75, 2 at 2.77 and 2 at 2.84 Å). Cu2 has 6 Cu (2 at 2.59, 2 at 2.63 and 2 at 2.69 Å) and 5 Sn (1 at 2.61, 2 at 2.64 and 2 at 2.70 Å). Cu3 and Cu4 have 3 Cu at 2.51 to 2.63 Å and 6 Sn at 2.66 to 2.83 Å. Sn1 has 7 Cu at 2.61 to 2.84 Å and 4 Sn (2 at 3.27 and 2 at 3.32 Å). Sn2 and Sn3 have 7 Cu at 2.64 to 2.83 Å and 3 Sn at 3.27 to 3.32 Å.", "Formation energy: −0.051 eV per atom, from fcc Cu (space group Fm-3m) and grey Sn (space group Fd-3m).", "Magnetism: no moments. No lower state came from starting with parallel spins.", "Band gap (AM05): none, so it is a metal. The density of states at the Fermi level, averaged over about 0.1 eV, is 0.33 per eV per atom."]}, "run_times": {"this_calculation": ["The learned potential PET-MAD, first guess at the structure, which DFT may not use (22 atoms): 21 s on 4 vCPUs (Intel Xeon).", "VASP, AM05 single point, 4 runs (22 atoms): from 2.0 min (18 k-points, spin-polarised, light settings) to 8.8 min (128 k-points) on 32 vCPUs, summing to 18 min.", "The learned potential PET-OMat, finite-difference Hessian to precondition DFT's relaxation, 2 runs (22 atoms): 10 to 11 s each on 4 vCPUs (AMD EPYC).", "VASP, AM05 relaxation, 2 runs (22 atoms, 4 steps): 10 min (48 k-points) and 12 min (128 k-points) on 32 vCPUs.", "VASP, AM05 single point with band energies (22 atoms, 120 k-points, bands at 116 k-points): 12 min on 32 vCPUs (AMD EPYC).", "Together these used 28 vCPU-hours."]}}